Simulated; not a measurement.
{"formula": "Li2B12H12", "space_group": "P2_1/c", "property": "spin–orbit splittings at the band edges", "method": {"name": "r²SCAN with spin–orbit coupling", "program": "dft", "known_error": "In our tests on 11 semiconductors with no atom heavier than tellurium, r²SCAN's split-off energies were typically 5% under the measured ones (in Carrier and Wei, arXiv:cond-mat/0403409), while its gaps are usually too narrow, and its spin splittings have had only one test against measurement (Sakano et al., arXiv:1205.3005)."}, "notes": ["The bands, and so the gap, were made self-consistent with spin–orbit coupling, with no atom moved.", "The crystal has an inversion, which with time reversal keeps every level twofold, so no band's spins are split.", "The remaining notes are on the crystal's structure and ground state.", "The gap in r²SCAN is typically 20 to 30% too narrow, by our tests."], "caution": "The crystal's structure or ground state is in some doubt; see the notes after the results.", "structure": {"cell": {"a": 6.724, "b": 9.36, "c": 9.802, "beta": 131.44}, "sites": [["Li", "4e", 0.1258, 0.1722, 0.2195], ["B", "4e", 0.2581, 0.5962, 0.316], ["B", "4e", 0.1857, 0.0433, 0.9003], ["B", "4e", 0.3188, 0.0836, 0.7973], ["B", "4e", 0.3381, 0.6162, 0.5276], ["B", "4e", 0.5526, 0.5514, 0.3603], ["B", "4e", 0.4371, 0.1752, -0.0023], ["H", "4e", 0.0839, 0.6637, 0.1855], ["H", "4e", -0.0392, 0.0712, 0.8266], ["H", "4e", 0.1891, 0.1409, 0.6517], ["H", "4e", 0.2223, 0.6995, 0.546], ["H", "4e", 0.5785, 0.5855, 0.2552], ["H", "4e", 0.3971, 0.1999, 0.4981]], "relaxed_in": "r²SCAN", "starting_structure": "a calculated one from the Materials Project"}, "values": {"r²SCAN_gap_without_the_coupling_eV": 6.1, "r²SCAN_gap_with_the_coupling_eV": 6.1, "valence_top_at": "Γ", "conduction_bottom_at": "Γ", "valence_spin_splitting_meV": 0, "valence_spin_splitting_coefficient_α_eV_Å": 0, "conduction_spin_splitting_meV": 0, "conduction_spin_splitting_coefficient_α_eV_Å": 0}, "ground_state": {"method": "r²SCAN", "program": "dft", "energy_above_hull_meV_per_atom": 0, "magnetic_order": "none"}, "notes_on_the_results": {"notes": ["Without the coupling, neither edge is a threefold level that lies clear of the other bands, so no split-off energy is given.", "The remaining notes are on the crystal's structure and ground state.", "The crystal's relaxation moved far from the starting structure."]}, "run_times": {"this_property": ["r²SCAN+SOC single point with band energies (52 atoms, 24 k-points, with a search for the band edges over many further k-points): 23 s on 16 vCPUs (AMD EPYC)."]}}